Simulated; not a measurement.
{"material": "amorphous Al₈₈Si₁₂ oxynitride with 50% N", "nominal_atomic_percent": {"Al": 39.15, "N": 27.76, "O": 27.76, "Si": 5.34}, "how_its_cells_were_made": "The learned potential PET-MAD-S 1.6 cooled 6 melts of about 100 atoms (starting temperature 3400 to 4200 K) at 75 to 93 K/ps, with its pressure corrected to DFT's, to 45% of their starting temperature, and then to 300 K in a few ps. VASP, in r²SCAN+rVV10 without spin, then relaxed each glass's atoms and volume at 0 K. Springs kept the hot anions from pairing. So fast a quench leaves more disorder than a real glass has, and the composition may really crystallise or unmix.", "cell": "Number 3 of 6. One cell's values scatter about the glass's.", "atoms_in_the_cell": {"Al": 39, "N": 27, "O": 28, "Si": 5}, "structure": {"method": "A learned potential's quench, last relaxed in r²SCAN+rVV10 by our DFT code.", "cubic_cell_side_angstrom": 10.245, "positions_angstrom": {"Al": [[9.35, 7.55, 9.8], [6.7, 2.07, 7.98], [3.8, 4.95, 4.12], [8.18, 9.88, 3.05], [6.45, 4.56, 5.55], [4.07, 0.55, 9.03], [6.8, 1.99, 4.95], [2.03, 6.53, 2.69], [10.02, 3.92, 1.53], [7.52, 6.64, 7.5], [2.6, 1.78, 4.43], [0.64, 1.03, 1.88], [4.42, 2.19, 2.41], [1.66, 5.99, 0.11], [2.51, 9.51, 3.36], [4.94, 6.33, 9.26], [4.76, 7.11, 6.14], [2.03, 2.5, 9.97], [7.42, 4.12, 2.54], [5.35, 6.05, 1.67], [0.63, 8.63, 1.53], [10.18, 8.49, 6.99], [3.68, 8.5, 1.02], [1.02, 3.06, 6.72], [8.27, 6.84, 1.92], [6.32, 8.82, 0.55], [5.75, 9.91, 6.18], [0.92, 10.12, 8.89], [10.03, 8.23, 4.38], [5.21, 9.76, 3.44], [4.33, 2.86, 7.11], [8.09, 9.81, 8.35], [2.6, 0.26, 6.77], [7.0, 7.17, 4.34], [9.03, 0.84, 6.2], [6.89, 1.17, 0.77], [9.95, 5.0, 8.17], [9.48, 2.11, 9.25], [2.8, 4.08, 2.07]], "N": [[0.97, 1.81, 3.48], [6.02, 2.61, 1.51], [5.0, 2.17, 8.87], [1.35, 5.03, 6.98], [1.27, 5.01, 1.68], [6.81, 5.99, 2.8], [8.13, 5.19, 8.4], [8.67, 8.05, 8.0], [6.12, 3.0, 6.47], [3.5, 2.87, 0.86], [2.68, 2.2, 6.36], [8.41, 8.05, 3.55], [7.7, 2.59, 9.52], [7.21, 0.49, 7.0], [9.82, 2.52, 5.79], [6.57, 9.96, 2.09], [9.6, 0.61, 8.19], [5.09, 7.42, 0.48], [3.52, 3.24, 3.64], [5.71, 8.35, 5.13], [0.33, 2.31, 0.57], [2.31, 1.02, 8.93], [5.74, 4.77, 10.08], [8.4, 4.71, 0.99], [1.24, 8.11, 3.33], [3.76, 5.65, 2.43], [8.33, 1.12, 4.24]], "O": [[1.89, 10.0, 1.65], [5.59, 0.73, 4.76], [3.98, 8.58, 2.79], [4.03, 4.53, 7.53], [5.7, 6.91, 7.72], [9.6, 10.05, 2.0], [3.11, 6.34, 9.05], [2.54, 10.2, 5.01], [4.49, 9.83, 0.15], [9.89, 7.14, 1.31], [2.19, 7.48, 0.98], [7.44, 6.06, 5.77], [6.74, 3.57, 4.09], [3.8, 0.73, 3.07], [7.73, 7.69, 0.4], [9.15, 3.47, 3.07], [1.48, 9.21, 7.46], [2.12, 5.64, 4.42], [4.33, 10.12, 7.31], [9.73, 9.5, 5.63], [0.26, 8.94, 9.99], [2.09, 4.22, 9.39], [7.07, 10.12, 9.76], [4.97, 5.53, 5.26], [0.08, 3.29, 8.26], [0.31, 6.27, 9.23], [3.03, 7.11, 6.35], [0.33, 7.15, 5.82]], "Si": [[2.66, 5.05, 8.12], [7.54, 4.38, 9.8], [5.04, 3.17, 0.09], [9.7, 2.25, 4.13], [1.73, 6.29, 5.86]]}}, "density": {"method": "The volume that VASP's r²SCAN+rVV10 gave after the learned potential's quench.", "known_error": "It was 4% from the measured density (root mean square) in 45 oxide glasses and dense films.", "g_per_cm3": 3.12}, "thermal_conductivity": {"method": "Calculated by the harmonic theory of Allen and Feldman, in r²SCAN+rVV10 without spin, by our plane-wave PAW DFT code. That relaxed the cell's atoms again at its volume, to 0.003 eV/Å, and found its force constants by perturbation theory, at 500 eV and Γ. They were interpolated to 4×4×4 wavevectors, with the long-ranged forces of the Born charges. A mode's diffusivity sums its couplings to the others by the heat flux, and we gave that sum's delta function a Gaussian's standard deviation of 1.7 meV, which is four spacings of the lower half of the modes. The modes have Bose–Einstein statistics, and the structure is frozen at every temperature. Anharmonicity, the long free paths of sound waves, any electrons' heat and a film's interfaces are left out.", "known_error": "It usually reads low, and it failed its check on films. For about 55 bulk oxide glasses at room temperature, it gave a median 0.8 of the measured value, and 0.65 to 1.1 for eight in ten. About a quarter of those were measured as diffusivities, which we multiplied by our own heat capacities. For 19 oxide and nitride films the median was 0.8 too, but that range was 0.5 to 1.6, and it predicted the changes between one laboratory's films no better than assuming none. In–Zn and In–Ga–Zn oxides read 0.45 to 0.75, and no oxide of Hf or Zr could be checked. Other temperatures are nearly unchecked, and the cold values can be much lower still, as Si₃N₄'s was at 100 K.", "cautions": ["Some of these results are doubtful; see the notes after them."], "at_300_k_w_per_m_k": 1.51, "along_x_y_and_z_at_300_k_w_per_m_k": [1.5, 1.43, 1.59], "by_temperature_w_per_m_k": {"100 K": 0.545, "150 K": 0.889, "200 K": 1.16, "250 K": 1.36, "300 K": 1.51, "400 K": 1.7, "500 K": 1.81, "600 K": 1.88}, "notes_on_the_results": {"cautions": ["In this cell, halving or doubling the Gaussian changes the value at 100 K by 13%."]}}, "dielectric_response": {"method": "Perturbation theory in r²SCAN+rVV10 by our DFT code, on a shifted 2×2×2 mesh, with the ions' part from the harmonic modes at Γ. One soft mode can dominate that part in a cell.", "known_error": "These weren't themselves checked against measurements. In 356 oxide cells both constants were a median 2% above those of a method in VASP, whose static constant erred by about 25% against measured oxides. That one was 1.6 to 1.8 times too high for five of nine films with much La or Zr, and only 0.4 to 0.6 of the four highest measured constants, those of Nb₂O₅, SrTa₂O₆, LaLuO₃ and a bismuth borate.", "electronic_dielectric_constant": 3.56, "static_dielectric_constant": 9.41, "mean_born_charges_e": {"Al": 2.69, "N": -2.34, "O": -2.03, "Si": 3.04}}, "run_times": ["r²SCAN+rVV10 relaxation, perturbation theory with a field and Allen–Feldman sums in our DFT code (99 atoms): 317 s on 16 vCPUs (AMD EPYC)."]}